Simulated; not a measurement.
{"formula": "Hg2P3Br", "space_group": "Pbcn", "property": "relaxed structure and formation energy", "method": {"name": "r²SCAN", "program": "dft", "known_error": "On compounds other than oxides and halides in our tests, it missed measured formation enthalpies by 0.06 eV per atom and volumes by 1.6% on average. Its competing phases and elements may have used any of our builds. Put on one zero, their energies agreed within 0.13 meV per atom in nine of ten, but about one magnetic run in fifty ended in another state."}, "notes": ["A learned potential took the relaxation's first steps, and DFT finished it. No distortion of lower symmetry was looked for, except any that an order of spins or orbitals brings, so the crystal may be unstable against one.", "The values with spin–orbit coupling rest on a further run, with no atom moved. All the others leave it out.", "The hull is built from a list of measured and predicted phases of these elements, in the same method. Most of those were relaxed by a learned potential and then loosely by DFT, which in a few left the potential's cell as it was.", "A label such as P1 counts that element's sites, in the structure's order.", "The gap in r²SCAN is typically 20 to 30% too narrow, by our tests."], "caution": "Some of these results are doubtful; see the notes after them.", "structure": {"cell": {"a": 8.087, "b": 9.019, "c": 7.887}, "sites": [["Hg", "8d", 0.2158, 0.1724, 0.1065], ["P", "4c", 0, 0.3203, 0.25], ["P", "8d", 0.1128, 0.4833, 0.4232], ["Br", "4c", 0, 0.8862, 0.25]], "relaxed_in": "r²SCAN", "before_relaxation": {"source": "a calculated one from the Materials Project", "space_group": "Pbcn", "cell": {"a": 8.172, "b": 9.139, "c": 7.944}, "sites": [["Hg", "8d", 0.2169, 0.1719, 0.1071], ["P", "4c", 0, 0.3214, 0.25], ["P", "8d", 0.1117, 0.4841, 0.4223], ["Br", "4c", 0, 0.8864, 0.25]]}}, "values": {"formation_energy_eV_per_atom": -0.226, "energy_above_hull_meV_per_atom": 0, "cohesive_energy_eV_per_atom": 2.29, "band_gap_eV": 1.24, "gap_is_direct": false, "least_direct_gap_eV": 1.32, "density_g_per_cm3": 6.63, "volume_Å3_per_atom": 23.97, "magnetic_order": "none", "formation_energy_with_spin_orbit_eV_per_atom": -0.235, "band_gap_with_spin_orbit_eV": 1.24, "least_direct_gap_with_spin_orbit_eV": 1.32, "dimensions_of_bonding": 3, "is_polar": false, "nearest_neighbours_Å": {"P–P": 2.2, "Hg–P": 2.45, "Hg–Br": 3.21}, "neighbours": {"Hg": "2 P at 2.45 and 2.47 Å (169° apart) and 3 Br (1 at 3.21, 1 at 3.32 and 1 at 3.35 Å) [1 more P at 3.33 Å]", "P1": "2 P at 2.20 Å (96° apart) and 2 Hg at 2.47 Å", "P2": "2 P at 2.20 and 2.21 Å (95° apart) and 1 Hg at 2.45 Å", "Br": "6 Hg (2 at 3.21, 2 at 3.32 and 2 at 3.35 Å)"}, "lowest_mixture_of_other_formulas": [{"formula": "Hg2PBr", "space_group": "Pmma", "share_of_atoms": 0.667, "formation_energy_eV_per_atom": -0.289, "structure_is_from": "Alexandria"}, {"formula": "P", "space_group": "P2/c", "share_of_atoms": 0.333, "formation_energy_eV_per_atom": -0.02, "lies_below_the_elements_reference": true}], "energy_above_that_mixture_meV_per_atom": -27}, "notes_on_the_results": {"notes": ["Through its 2 P and 3 Br, Hg shares edges with 2 Hg, and corners with 12 Hg (Hg–Br–Hg 80 to 165°).", "The formation energy is relative to solid Hg, black P (measured enthalpies usually start from red P or else from white P, which lies higher) and solid Br₂.", "Learned potentials relaxed some other structures of this formula and put them higher, and DFT didn't calculate them, so one may still be lower. The nearest is in space group C2/c, and is estimated to lie about 10 meV per atom higher.", "The relaxed crystal is itself among the listed phases, one from the Materials Project, and the Materials Project or the COD lists a sample in its space group.", "No moments survive from a start with parallel spins.", "The band gap is indirect, from a point near k = (0, 0, 0.25) to Γ. At their nearest, the two edges' k-points lie 0.20 Å⁻¹ apart. The least direct gap lies at Γ. Here k is in the reciprocal axes of the conventional cell."]}, "run_times": {"relaxation_and_ground_state": ["r²SCAN single point, 2 runs (24 atoms, 3×3×3 k-mesh): 21 s and 35 s (spin-polarised) on 4 vCPUs (AMD EPYC).", "r²SCAN relaxation, 2 runs (24 atoms): 14 s (72 k-points, 2 steps) and 16 s (3×3×3 k-mesh, 8 steps) on 16 vCPUs (AMD EPYC).", "r²SCAN single point with band energies, 2 runs (24 atoms, 3×3×3 k-mesh): 8 s (bands at 12 k-points) and 10 s (bands at 42 k-points) on 16 vCPUs (AMD EPYC).", "r²SCAN+SOC single point with band energies (24 atoms, 3×3×3 k-mesh, bands at 15 k-points): 38 s on 16 vCPUs (AMD EPYC).", "Together these used 27 vCPU-minutes."]}}